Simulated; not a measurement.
{"material": "amorphous Si₄O₅N₂", "defect": "Fe in place of Si", "method": "These results are calculated by density functional theory, in the hybrid HSE06 unless a key names another functional. The film is modelled by 6 periodic cells, with no surface, which were chosen from 32 for a low energy, a wide gap and few dangling bonds. First learned NEP potentials quenched them from the melt at about 4 K/ps and a chosen density, with springs against gas molecules, and the learned PET-MAD-S 1.6 annealed those. r²SCAN then aged each by keeping whichever of over 100 local disturbances lowered it, and r²SCAN+rVV10 relaxed it to zero stress. Plain r²SCAN then relaxed its atoms once more. Each site is a random Si atom of a cell. The film only relaxes about the defect, and isn't melted or annealed with it, so an impurity that was there during growth may be bonded otherwise. Our plane-wave PAW DFT code relaxed each charge at fixed volume and spin, first in r²SCAN (500 eV) from distorted starts and from the neighbouring charges' structures, and then in HSE06 (450 eV) from the best of those, at the k-point (¼, ¼, ¼), with Γ too for the band edges. Spin–orbit coupling and zero-point motion are left out. Charged cells have Kumagai and Oba's correction, and vertical levels that of Gake et al., both in our own code, with the film's dielectric constants from perturbation theory in r²SCAN, at Γ in one to three of its cells.", "known_error": "In our tests, mostly on vacancies, H and main-group guests in oxides and nitrides, a site's thermodynamic level in HSE06 moved by 0.05 eV in VASP at the same structures (root mean square), by 0.2 in a cell four times as large, and by 0.2 with 60% more starts, which moved a mean of six sites by 0.1. Most hardly moved, and a few by 1 eV or more. Those starts moved HSE06's vertical levels by 0.4 eV, and formation energies in both HSE06 and r²SCAN by 0.2, apart from two sites in Si₃N₄. Where we compared them, HSE06's gaps of such cells lay from about 1.5 eV under measured ones (SiO₂ and AlN) to about 1 over (Nb₂O₅), so whether a level near an edge is in a real film's gap isn't settled.", "check_against_measurements": "We found no measured level of an identified defect in an amorphous nitride. In HSE06, eleven vertical levels in amorphous oxides were 0.9 eV from measured absorption, photoemission and detrapping energies (root mean square), which misses our bar of 0.6, though an absorption also has the attraction that these leave out. The error in a change was 1.2 eV, against 2.1 for predicting none. HSE06's thermodynamic levels in two silicate glasses failed against redox potentials in melts: under 80% of pairs were in order, and changes were worse than predicting none. A melt compensates each charge and these cells don't, and the errors follow the defect's charge, by about 1 eV for each unit.", "warnings": ["Some of these results are doubtful; see the notes after them."], "definitions": "A level is the Fermi level at which two relaxed charges are equal in energy, whatever barrier lies between them. A vertical level keeps the atoms of its first charge, and has no attraction between electron and hole. Each method's edges are its own highest filled and lowest empty levels of the same cell with nothing added. They can be tail states, and they and the film's own traps can lie on the miscoordinated atoms that a fast quench leaves. U is the level at which a charge gains an electron less that at which it loses one. It is given only at sites where every carrier is on or beside the defect, and the spin on the Fe changes in both steps with no bond between anions made or broken, so its mean needn't be the difference of the mean levels. A carrier counts as spread if under about half of it lies in a sphere of 15 atoms' volume. So small a cell can't hold a shallow, hydrogen-like state. A state with no unpaired electron is spin-restricted. Each method has its own state of each charge, which is the lowest that it found, except that one with a spread carrier has to be 0.7 eV lower to count, and one with a carrier trapped elsewhere 0.5 eV. Charges that weren't tried can be lower, as the film itself can trap further carriers. A bond is any contact within 0.45 Å of the covalent radii's sum that no third atom bridges at over 80°. Formation energies have the Fermi level at the method's own valence edge, and exchange atoms with bcc Fe and Si. They leave out what the glass itself gained, where undoing the defect shows a gain. If the Fe held all the change, its formal valence would be the charge plus 4. An atom's spin or share is that in its Voronoi cell.", "charges_tried": ["+1", "0", "−1", "−2"], "charges_left_out_as_too_large_for_the_cell": ["−3"], "site": "5 of 6", "place_angstrom": [3.62, 9.64, 2.38], "bonds_of_the_Si_that_was_there_in_r2scan": "O at 1.65, O at 1.65, N at 1.73, N at 1.77 Å", "the_host_cells_atoms_by_number_of_bonds_in_r2scan": {"N": {"2": 1, "3": 19}, "O": {"2": 49, "3": 1}, "Si": {"4": 40}}, "structure_before_relaxing_made_from_the_r2scan_host": {"lattice_angstrom": [[11.436, -0.091, 0.064], [-0.092, 11.406, 0.148], [0.065, 0.148, 11.152]], "positions_angstrom": {"N1": [10.45, 8.49, 7.92], "N2": [9.74, 11.21, 1.17], "N3": [2.96, 6.52, 1.05], "N4": [5.6, 7.33, 1.32], "N5": [2.16, 5.39, 9.82], "N6": [3.51, 3.82, 0.92], "N7": [4.33, 5.38, 3.16], "N8": [11.22, 1.05, 9.98], "N9": [2.45, 9.31, 1.1], "N10": [0.33, 5.61, 5.06], "N11": [7.03, 7.51, 9.93], "N12": [4.31, 1.19, 1.29], "N13": [8.2, 6.93, 7.5], "N14": [7.2, 0.73, 1.1], "N15": [5.28, 9.98, 1.99], "N16": [6.26, 11.31, 6.02], "N17": [2.19, 2.65, 9.19], "N18": [9.1, 6.66, 4.91], "N19": [1.09, 6.95, 7.54], "N20": [9.8, 6.37, 9.81], "O21": [4.19, 5.6, 5.84], "O22": [6.23, 3.07, 0.58], "O23": [2.22, 8.06, 9.94], "O24": [4.86, 5.73, 10.52], "O25": [0.94, 4.33, 7.57], "O26": [7.29, 8.11, 3.23], "O27": [6.69, 2.39, 7.07], "O28": [11.41, 8.08, 5.4], "O29": [8.11, 5.45, 2.86], "O30": [5.93, 6.0, 7.82], "O31": [3.61, 6.83, 8.09], "O32": [10.62, 11.05, 7.28], "O33": [7.74, 1.95, 4.75], "O34": [1.38, 9.65, 6.94], "O35": [5.77, 0.77, 3.4], "O36": [5.89, 3.79, 4.95], "O37": [8.21, 4.31, 6.11], "O38": [3.22, 10.98, 3.24], "O39": [0.96, 0.05, 1.4], "O40": [11.27, 3.72, 9.96], "O41": [10.38, 4.05, 3.48], "O42": [2.35, 0.18, 10.29], "O43": [8.47, 3.08, 1.95], "O44": [10.83, 7.11, 2.96], "O45": [11.01, 2.24, 1.1], "O46": [3.73, 8.16, 3.11], "O47": [1.71, 4.38, 3.02], "O48": [0.44, 7.33, 0.61], "O49": [10.23, 5.76, 7.17], "O50": [0.22, 10.03, 10.8], "O51": [4.71, 2.51, 9.94], "O52": [1.6, 0.58, 7.84], "O53": [6.08, 8.7, 7.55], "O54": [3.87, 2.71, 3.37], "O55": [4.31, 1.54, 7.54], "O56": [10.2, 5.16, 1.26], "O57": [7.99, 11.05, 3.52], "O58": [0.58, 2.87, 4.9], "O59": [8.27, 10.01, 7.29], "O60": [7.67, 9.54, 1.24], "O61": [1.11, 0.33, 5.26], "O62": [4.05, 4.14, 7.96], "O63": [9.16, 7.47, 0.86], "O64": [9.38, 10.39, 9.61], "O65": [6.46, 6.28, 4.73], "O66": [7.49, 5.68, 11.44], "O67": [6.15, 11.28, 8.44], "O68": [10.83, 0.9, 3.4], "O69": [8.9, 2.52, 10.7], "O70": [1.83, 1.58, 3.05], "Si71": [0.71, 1.43, 4.19], "Si72": [5.82, 1.01, 7.18], "Si73": [3.29, 4.06, 2.65], "Si74": [7.16, 3.13, 5.7], "Si75": [1.98, 7.77, 0.42], "Si76": [6.14, 6.56, 11.08], "Si77": [6.46, 8.71, 1.93], "Si78": [10.53, 6.76, 1.38], "Si79": [0.43, 4.24, 4.03], "Si80": [8.2, 10.95, 1.85], "Si81": [5.21, 5.24, 4.64], "Si82": [10.77, 6.86, 4.54], "Si83": [9.67, 10.0, 8.05], "Si84": [0.43, 5.59, 6.76], "Si85": [7.76, 6.69, 3.84], "Si86": [3.83, 2.69, 8.61], "Si87": [10.4, 10.98, 10.72], "Si88": [9.7, 7.01, 8.34], "Si89": [2.21, 6.85, 8.86], "Si90": [10.54, 2.49, 10.7], "Si91": [0.77, 11.15, 6.87], "Si92": [4.67, 2.62, 0.38], "Si93": [5.69, 0.29, 1.81], "Si94": [8.71, 5.83, 6.33], "Si95": [0.4, 8.38, 6.9], "Si96": [3.38, 1.22, 2.77], "Si97": [1.27, 4.06, 9.17], "Si98": [7.68, 2.35, 0.74], "Si99": [6.68, 10.19, 7.3], "Si100": [4.44, 5.62, 7.44], "Si101": [7.05, 0.5, 4.37], "Si102": [8.53, 6.79, 10.74], "Si103": [6.75, 7.35, 8.24], "Si104": [4.18, 6.84, 2.22], "Si105": [1.48, 10.52, 0.4], "Si106": [1.43, 1.13, 9.33], "Si107": [9.27, 4.42, 2.36], "Si108": [3.35, 5.38, 11.11], "Si109": [11.04, 0.76, 1.8], "Fe110": [3.62, 9.64, 2.38]}}, "gap_in_hse06_ev": 5.08, "gap_in_r2scan_ev": 4.14, "levels": [{"charges": "+1/0", "above_valence_edge_in_hse06_ev": 0.23, "below_conduction_edge_in_hse06_ev": 4.85, "above_valence_edge_in_r2scan_ev": -0.35, "notes_on_hse06": ["Here a carrier lies mainly on the film's atoms beyond the defect's first neighbours at charge +1, in a trap that the film has anyway or that the defect made."]}, {"charges": "0/−1", "above_valence_edge_in_hse06_ev": 0.5, "below_conduction_edge_in_hse06_ev": 4.58, "above_valence_edge_in_r2scan_ev": 0.4}, {"charges": "−1/−2", "above_valence_edge_in_hse06_ev": 3.74, "below_conduction_edge_in_hse06_ev": 1.34, "above_valence_edge_in_r2scan_ev": 3.41}], "vertical_levels": [{"from_charge": "0", "to_charge": "−1", "above_valence_edge_in_hse06_ev": 1.55, "below_conduction_edge_in_hse06_ev": 3.53}, {"from_charge": "−1", "to_charge": "−2", "above_valence_edge_in_hse06_ev": 4.72, "below_conduction_edge_in_hse06_ev": 0.36}, {"from_charge": "−2", "to_charge": "−1", "above_valence_edge_in_hse06_ev": 2.74, "below_conduction_edge_in_hse06_ev": 2.34}], "u_by_charge_in_hse06_ev": {"−1": 3.24}, "states_in_hse06": [{"charge": "+1", "unpaired_electrons": 3, "carriers": "some trapped elsewhere in the film", "lowest_of_the_charges_tried_at_fermi_levels": "below 0.23 eV", "formation_energy_in_r2scan_ev": 4.84, "correction_included_in_hse06_ev": 0.41, "bonds_of_the_added_Fe": "O at 1.79, O at 1.79, N at 1.84, N at 1.95 Å", "atoms_with_most_spin": [{"atom": "Fe110", "spin": 3.7}, {"atom": "N20", "spin": -0.81, "from_the_added_atom_angstrom": 7.5, "bonds": "Si at 1.67, Si at 1.70 Å"}, {"atom": "N15", "spin": -0.14, "from_the_added_atom_angstrom": 1.8, "bonds": "Si at 1.75, Si at 1.77, Fe at 1.84 Å"}, {"atom": "N9", "spin": 0.13, "from_the_added_atom_angstrom": 1.9, "bonds": "Si at 1.69, Si at 1.70, Fe at 1.95 Å"}], "other_minima": [{"uncorrected_energy_over_this_in_hse06_ev": 0.0, "unpaired_electrons": 5}], "unpaired_electrons_tried_in_either_method": [1, 3, 5], "starts": {"HSE06": 6, "r²SCAN": 16}, "largest_force_ev_per_angstrom": 0.02, "relaxed_positions_of_atoms_that_moved_over_0.15_angstrom": {"N15": [5.32, 10.04, 2.17], "O33": [7.87, 1.9, 4.84], "O35": [5.86, 0.91, 3.47], "O38": [3.31, 11.21, 3.48], "O46": [3.84, 8.05, 3.23], "O63": [9.25, 7.54, 0.71], "Si93": [5.69, 0.39, 1.94], "Fe110": [3.56, 9.68, 2.57]}}, {"charge": "0", "unpaired_electrons": 4, "carriers": "on or beside the defect", "lowest_of_the_charges_tried_at_fermi_levels": "above 0.23 eV and below 0.50 eV", "formation_energy_in_r2scan_ev": 4.49, "bonds_of_the_added_Fe": "O at 1.79, O at 1.80, N at 1.84, N at 1.94 Å", "atoms_with_most_spin": [{"atom": "Fe110", "spin": 3.71}, {"atom": "N15", "spin": -0.16, "from_the_added_atom_angstrom": 1.8, "bonds": "Si at 1.76, Si at 1.77, Fe at 1.84 Å"}, {"atom": "N9", "spin": 0.14, "from_the_added_atom_angstrom": 1.9, "bonds": "Si at 1.69, Si at 1.71, Fe at 1.94 Å"}, {"atom": "O46", "spin": 0.13, "from_the_added_atom_angstrom": 1.8, "bonds": "Si at 1.62, Fe at 1.79 Å"}], "other_minima": [{"uncorrected_energy_over_this_in_hse06_ev": -0.33, "unpaired_electrons": 6, "carriers": "some trapped elsewhere in the film"}], "unpaired_electrons_tried_in_either_method": [0, 2, 4, 6], "starts": {"HSE06": 2, "r²SCAN": 20}, "largest_force_ev_per_angstrom": 0.018, "relaxed_positions_of_atoms_that_moved_over_0.15_angstrom": {"N15": [5.34, 10.04, 2.15], "O35": [5.86, 0.91, 3.46], "O38": [3.33, 11.2, 3.47], "O46": [3.85, 8.04, 3.21], "Si93": [5.69, 0.38, 1.93], "Fe110": [3.57, 9.68, 2.55]}}, {"charge": "−1", "unpaired_electrons": 5, "carriers": "on or beside the defect", "lowest_of_the_charges_tried_at_fermi_levels": "above 0.50 eV and below 3.74 eV", "formation_energy_in_r2scan_ev": 4.89, "correction_included_in_hse06_ev": 0.28, "bonds_of_the_added_Fe": "O at 1.85, O at 1.88, N at 1.94, N at 2.00 Å", "atoms_with_most_spin": [{"atom": "Fe110", "spin": 4.21}, {"atom": "O46", "spin": 0.19, "from_the_added_atom_angstrom": 1.9, "bonds": "Si at 1.60, Fe at 1.85 Å"}, {"atom": "N15", "spin": 0.18, "from_the_added_atom_angstrom": 1.9, "bonds": "Si at 1.70, Si at 1.70, Fe at 1.94 Å"}, {"atom": "O38", "spin": 0.17, "from_the_added_atom_angstrom": 1.9, "bonds": "Si at 1.60, Fe at 1.88 Å"}], "unpaired_electrons_tried_in_either_method": [1, 3, 5], "starts": {"HSE06": 1, "r²SCAN": 16}, "largest_force_ev_per_angstrom": 0.019, "relaxed_positions_of_atoms_that_moved_over_0.15_angstrom": {"N15": [5.37, 10.05, 2.19], "O33": [7.9, 1.92, 4.86], "O35": [5.91, 0.96, 3.45], "O38": [3.31, 11.26, 3.65], "O46": [3.75, 7.98, 3.3], "O54": [3.8, 2.8, 3.48], "O70": [1.76, 1.67, 2.94], "Si96": [3.36, 1.33, 2.87], "Fe110": [3.51, 9.69, 2.64]}}, {"charge": "−2", "unpaired_electrons": 4, "carriers": "on or beside the defect", "lowest_of_the_charges_tried_at_fermi_levels": "above 3.74 eV", "formation_energy_in_r2scan_ev": 8.3, "correction_included_in_hse06_ev": 1.26, "bonds_of_the_added_Fe": "O at 1.94, O at 1.94, N at 2.09, N at 2.14 Å", "atoms_with_most_spin": [{"atom": "Fe110", "spin": 3.68}], "unpaired_electrons_tried_in_either_method": [0, 2, 4], "starts": {"HSE06": 1, "r²SCAN": 15}, "largest_force_ev_per_angstrom": 0.017, "relaxed_positions_of_atoms_that_moved_over_0.15_angstrom": {"N9": [2.28, 9.22, 1.12], "N12": [4.32, 1.25, 1.46], "N15": [5.41, 10.09, 2.32], "O21": [4.27, 5.41, 5.84], "O33": [7.96, 1.91, 4.91], "O35": [5.99, 1.06, 3.45], "O36": [6.04, 3.74, 4.88], "O38": [3.4, 11.41, 3.86], "O46": [3.73, 7.92, 3.38], "O48": [0.44, 7.18, 0.53], "O54": [3.78, 2.86, 3.52], "O70": [1.76, 1.68, 2.92], "Si93": [5.69, 0.32, 1.99], "Si96": [3.38, 1.37, 2.94], "Fe110": [3.42, 9.75, 2.85]}}], "notes_on_the_results": {"warnings": ["HSE06 often shares a hole between two O in silica, as at five of our six sites of Al there, where spin resonance finds it on one."]}}